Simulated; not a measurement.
{"formula": "Zr3P", "space_group": "Pnma", "property": "orbital make-up of the electronic states", "method": {"name": "r²SCAN, with Löwdin's projections of the states", "program": "our DFT code", "known_error": "In our tests on 61 crystals, our DFT code and VASP agreed within 0.05 eV on a centre and 1 point on a share nine times in ten, but another choice of orbitals often changes a share by 10 to 60% of itself, and typically moves a centre by 0.1 eV, or by 0.3 for an early metal's d and 0.7 for a metal's p."}, "notes": ["Our DFT code projects the states on free atoms' orbitals, made orthogonal by Löwdin's method, and our own script averages over energy, so counts and shares are approximate.", "A shell's centre is the mean energy of the middle 80% of its filled states, over all its element's atoms, and its marks are the means around their 10% and 90% points. Its count includes its share of the bonds, so a formally empty shell has one too.", "Energies are from the Fermi level, and states are counted down to −17 eV. A shell may have gaps between its marks, so its centre is a mean and needn't be a level. Weight in a distant band can pull a mark far out, and the centre too.", "Densities of states are of both spins, and are converged to about 5%, except beside narrow peaks and in dips. Those at the Fermi level are averaged over about 0.1 eV, so beside a steep edge they take in its tail.", "The rest of the states lies in shells that aren't named, such as most elements' outer s, or in no orbital, as between the atoms. Most metals' empty p shells aren't projected on, so their neighbours' counts and shares take in part of that weight."], "values": {"filled_shells": {"Zr 4d": {"electrons_per_atom": 3.1, "centre_eV": -1.66, "lower_mark_eV": -4.9, "upper_mark_eV": -0.3}, "P 3p": {"electrons_per_atom": 3.7, "centre_eV": -4.11, "lower_mark_eV": -5.2, "upper_mark_eV": -2.5}}, "states_at_the_fermi_level_per_eV_per_atom": 0.81, "mean_states_per_eV_per_atom_in_ranges_from_the_fermi_level": {"−1.5 to 0 eV": 0.98, "−0.3 to 0 eV": 0.88, "0 to 0.3 eV": 0.68, "0 to 1.5 eV": 0.69}, "shares_at_the_fermi_level_percent": {"Zr 4d": 86, "P 3p": 3, "the rest": 11}, "states_at_the_fermi_level_per_eV_per_atom_of_its_element": {"Zr 4d": 0.93, "P 3p": 0.091}}, "structure": {"cell": {"a": 6.858, "b": 8.368, "c": 5.556}, "sites": [["Zr", "4c", 0.0247, 0.25, 0.1205], ["Zr", "8d", 0.1885, 0.0444, 0.6342], ["P", "4c", 0.3894, 0.25, 0.9119]], "relaxed_in": "r²SCAN", "starting_structure": "a calculated one from the Alexandria database"}, "ground_state": {"method": "r²SCAN", "program": "our DFT code", "energy_above_hull_meV_per_atom": 19, "magnetic_order": "none"}, "notes_on_the_results": {"notes": ["Within 1.5 eV of the Fermi level the density of states, per eV and atom and averaged over about 0.1 eV, is highest (1.21) at −1.05 eV. It stays above half of that from −2.12 to +0.23 eV, which reaches beyond those 1.5 eV. Within 1.5 eV of the Fermi level it is lowest (0.52) at +0.45 eV.", "The remaining notes are on the crystal's structure and ground state.", "The crystal lies 19 meV per atom above another structure of this formula, one from the Materials Project in space group P4_2/n."]}, "run_times": {"this_property": ["Our DFT code, r²SCAN single point with density of states (16 atoms, 175 k-points, 960-point k-mesh for the density of states): 73 s on 16 vCPUs (Intel Xeon)."]}}